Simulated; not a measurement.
{"formula": "Cu2Cr3TaS8", "space_group": "Pmna", "property": "relaxed structure and formation energy", "method": {"name": "r²SCAN", "program": "dft", "known_error": "On compounds other than oxides and halides in our tests, it missed measured formation enthalpies by 0.06 eV per atom and volumes by 1.6% on average. Its competing phases and elements may have used any of our builds. Put on one zero, their energies agreed within 0.13 meV per atom in nine of ten, but about one magnetic run in fifty ended in another state."}, "notes": ["A learned potential took the relaxation's first steps, and DFT finished it. No distortion of lower symmetry was looked for, except any that an order of spins or orbitals brings, so the crystal may be unstable against one.", "The values with spin–orbit coupling rest on a further run, with no atom moved and the spins started along c. All the others leave it out.", "The hull is built from a list of measured and predicted phases of these elements, in the same method. Most of those were relaxed by a learned potential and then loosely by DFT, which in a few left the potential's cell as it was.", "In our tests the cohesive energies of 22 transition metals missed by 0.4 eV per atom on average, and a compound carries its elements' errors in proportion.", "A label such as Cr1 counts that element's sites, in the structure's order.", "The formation energy is relative to fcc Cu, antiferromagnetic bcc Cr, bcc Ta and orthorhombic S₈.", "Its gap is called direct or indirect in the zone of the magnetic cell, which is twice as large as the crystal's primitive cell and folds its bands.", "r²SCAN can choose the wrong magnetic order, or give one to a crystal that really has none."], "caution": "Some of these results are doubtful; see the notes after them.", "values": {"formation_energy_eV_per_atom": -0.972, "energy_above_hull_meV_per_atom": 0, "cohesive_energy_eV_per_atom": 4.53, "band_gap_eV": 0.22, "gap_is_direct": false, "least_direct_gap_eV": 0.26, "density_g_per_cm3": 4.87, "volume_Å3_per_atom": 17.54, "magnetic_order": "antiferromagnetic", "kind_of_order_is_decided_in_this_method": true, "net_moment_μB_per_formula_unit": 0.0, "formation_energy_with_spin_orbit_eV_per_atom": -0.971, "band_gap_with_spin_orbit_eV": 0.21, "dimensions_of_bonding": 3, "is_polar": false, "nearest_neighbours_Å": {"Cu–S": 2.24, "Cr–S": 2.39, "Ta–S": 2.44}, "neighbours": {"Cu": "4 S (1 at 2.24 and 3 at 2.27 Å) [CuS₄ tetrahedron]", "Cr1 and Cr2": "6 S at 2.39 to 2.44 Å [CrS₆ octahedron, angles 85 to 96°]", "Ta": "6 S (2 at 2.44 and 4 at 2.45 Å) [TaS₆ octahedron]", "S1": "1 Cu at 2.24 Å and 3 Cr (2 at 2.39 and 1 at 2.40 Å)", "S2 and S3": "1 Cu at 2.27 Å, 2 Cr at 2.42 to 2.44 Å and 1 Ta at 2.44 to 2.45 Å"}, "shortest_distances_of_other_pairs_Å": {"Cr–Ta": 3.49, "Cr–Cr": 3.53}, "lowest_mixture_of_other_formulas": [{"formula": "CuCr2S4", "space_group": "Fd-3m", "share_of_atoms": 0.7, "formation_energy_eV_per_atom": -0.89, "structure_is_from": "the Materials Project"}, {"formula": "CrTa4S8", "space_group": "P6_3/mmc", "share_of_atoms": 0.186, "formation_energy_eV_per_atom": -1.265, "structure_is_by_analogy": true}, {"formula": "Cu3TaS4", "space_group": "P-43m", "share_of_atoms": 0.114, "formation_energy_eV_per_atom": -0.722, "structure_is_from": "the Materials Project"}], "energy_above_that_mixture_meV_per_atom": -31}, "structure": {"cell": {"a": 7.086, "b": 6.976, "c": 9.936}, "sites": [["Cu", "4h", 0, 0.2346, 0.3735], ["Cr", "2a", 0, 0, 0], ["Cr", "4g", 0.25, 0.7451, 0.25], ["Ta", "2d", 0, 0.5, 0], ["S", "4h", 0, 0.025, 0.7594], ["S", "4h", 0, 0.4948, 0.7541], ["S", "8i", 0.2401, 0.2469, 0.9936]], "relaxed_in": "r²SCAN", "before_relaxation": {"source": "a calculated one from the Materials Project", "space_group": "P222_1", "cell": {"a": 6.985, "b": 7.145, "c": 9.957}, "sites": [["Cu", "4e", 0.2343, 0.2404, 0.1238], ["Cr", "2a", 0.7455, 0, 0], ["Cr", "2b", 0.745, 0.5, 0], ["Cr", "2c", 0, 0.7482, 0.25], ["Ta", "2d", 0.5, 0.7343, 0.25], ["S", "4e", 0.0266, 0.2508, 0.5097], ["S", "4e", 0.2421, 0.4969, 0.7433], ["S", "4e", 0.2494, 0.0174, 0.7427], ["S", "4e", 0.4929, 0.25, 0.5035]]}}, "notes_on_the_results": {"notes": ["The crystal's relaxation began in space group P222_1 with 28 atoms in the primitive cell, and ended within 0.03 Å of the higher symmetry of space group Pmna.", "Through its 4 S, Cu shares corners with 9 Cr and 3 Ta. Through its 6 S, each Cr shares edges with 4 Cr and 2 Ta, and corners with 6 Cu. Through its 6 S, Ta shares edges with 6 Cr, and corners with 6 Cu.", "Another structure of this formula, one from the Materials Project in space group R-3m, lies 4 meV per atom above the crystal, which counts as a tie, and has nearly the same volume.", "Spin–orbit coupling changes the gap by at most a third, and on average narrows the direct gaps by under a third of the least one, so the bands are taken not to be inverted by it. Its band edges weren't searched for again with spin–orbit coupling, so its gap with that may be too wide.", "Calculated moments can open a gap as narrow as this crystal's in one that is really a metal, as r²SCAN's do in TaSe₂, though a real gap may also be wider."]}, "run_times": {"relaxation_and_ground_state": ["The learned potential PET-OMat, first guess at the structure, which DFT may not use (28 atoms): 7 s on 4 vCPUs (AMD EPYC).", "r²SCAN single point (28 atoms, 24 k-points, spin-polarised): 43 s on 4 vCPUs (AMD EPYC).", "r²SCAN single point, 18 runs (light settings): from 14 s (28 atoms, 72 k-points) to 69 s (56 atoms, 36 k-points, spin-polarised) on 16 vCPUs (AMD EPYC), summing to 11 min.", "r²SCAN relaxation, 7 runs (spin-polarised): from 69 s (28 atoms, 90 k-points, 4 steps) to 1.7 min (56 atoms, 96 k-points, 2 steps) on 16 vCPUs (AMD EPYC), summing to 9.9 min.", "r²SCAN single point with band energies, 3 runs (56 atoms, spin-polarised): from 44 s (12 k-points, bands at 11 k-points) to 3.5 min (96 k-points, bands at 58 k-points) on 16 vCPUs (AMD EPYC), summing to 6.0 min.", "r²SCAN+SOC single point with band energies (56 atoms, 12 k-points, bands at 11 k-points): 2.1 min on 16 vCPUs (AMD EPYC).", "Together these used 7.7 vCPU-hours."]}}